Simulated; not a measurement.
{"formula": "MnZrTaO6", "space_group": "P4_2nm", "property": "relaxed structure and formation energy", "method": {"name": "r²SCAN+U (U = 1.7 eV on Mn)", "program": "dft", "known_error": "On oxides and halides with a U in our tests, it missed measured formation enthalpies by 0.03 eV per atom and volumes by 1% on average. Its competing phases and elements may have used any of our builds. Put on one zero, their energies agreed within 0.13 meV per atom in nine of ten, but about one magnetic run in fifty ended in another state."}, "notes": ["A learned potential took the relaxation's first steps, and DFT finished it. No distortion of lower symmetry was looked for, except any that an order of spins or orbitals brings, so the crystal may be unstable against one.", "The values with spin–orbit coupling rest on a further run, with no atom moved and the spins started along c. All the others leave it out.", "The hull is built from a list of measured and predicted phases of these elements, in the same method. Most of those were relaxed by a learned potential and then loosely by DFT, which in a few left the potential's cell as it was.", "The energies of the metals with a U, and of O₂, F₂ and Cl₂, each have a shift that is fitted to measured formation enthalpies.", "A label such as O1 counts that element's sites, in the structure's order.", "Our list of phases has no other structure of this formula, so none was compared.", "Its gap is called direct or indirect in the zone of the magnetic cell, which is twice as large as the crystal's primitive cell and folds its bands.", "In our tests on oxides, the gap in r²SCAN with a U missed measured ones by 0.5 eV on average, and was about as often too wide as too narrow.", "r²SCAN+U can choose the wrong magnetic order, or give one to a crystal that really has none."], "caution": "Some of these results are doubtful; see the notes after them.", "structure": {"cell": {"a": 4.794, "c": 9.219}, "sites": [["Mn", "2a", 0, 0, 0], ["Zr", "2a", 0, 0, 0.3329], ["Ta", "2a", 0, 0, 0.6657], ["O", "4c", 0.1867, 0.1867, 0.8375], ["O", "4c", 0.19, 0.19, 0.5112], ["O", "4c", 0.1999, 0.1999, 0.1616]], "relaxed_in": "r²SCAN+U (U = 1.7 eV on Mn)", "before_relaxation": {"source": "a calculated one from the Alexandria database", "space_group": "P4_2nm", "cell": {"a": 4.856, "c": 9.319}, "sites": [["Mn", "2a", 0, 0, 0], ["Zr", "2a", 0, 0, 0.3327], ["Ta", "2a", 0, 0, 0.6654], ["O", "4c", 0.1867, 0.1867, 0.8362], ["O", "4c", 0.1898, 0.1898, 0.5117], ["O", "4c", 0.2007, 0.2007, 0.1626]]}}, "values": {"formation_energy_eV_per_atom": -3.044, "energy_above_hull_meV_per_atom": 46, "band_gap_eV": 1.32, "gap_is_direct": true, "least_direct_gap_eV": 1.32, "density_g_per_cm3": 6.63, "volume_Å3_per_atom": 11.77, "magnetic_order": "antiferromagnetic", "kind_of_order_is_decided_in_this_method": true, "net_moment_μB_per_formula_unit": 0.0, "formation_energy_with_spin_orbit_eV_per_atom": -3.042, "band_gap_with_spin_orbit_eV": 1.29, "dimensions_of_bonding": 3, "is_polar": true, "nearest_neighbours_Å": {"Ta–O": 1.92, "Mn–O": 1.96, "Zr–O": 2.08}, "neighbours": {"Mn": "6 O (2 at 1.96, 2 at 2.01 and 2 at 2.10 Å) [MnO₆ octahedron, angles 80 to 98°]", "Zr": "6 O (2 at 2.08, 2 at 2.09 and 2 at 2.12 Å) [ZrO₆ octahedron, angles 76 to 101°]", "Ta": "6 O (2 at 1.92 and 4 at 2.03 Å) [TaO₆ octahedron, angles 77 to 99°]", "O1": "1 Mn at 1.96 Å, 1 Ta at 2.03 Å and 1 Zr at 2.12 Å", "O2": "1 Ta at 1.92 Å, 1 Zr at 2.09 Å and 1 Mn at 2.10 Å", "O3": "1 Mn at 2.01 Å, 1 Ta at 2.03 Å and 1 Zr at 2.08 Å"}, "shortest_distances_of_other_pairs_Å": {"Zr–Ta": 3.07, "Mn–Zr": 3.07, "Mn–Ta": 3.08}, "lowest_mixture_of_other_formulas": [{"formula": "MnTaO4", "space_group": "P-1", "share_of_atoms": 0.667, "formation_energy_eV_per_atom": -2.714, "structure_is_from": "the Materials Project"}, {"formula": "ZrO2", "space_group": "P2_1/c", "share_of_atoms": 0.333, "formation_energy_eV_per_atom": -3.841, "structure_is_from": "the Materials Project"}], "energy_above_that_mixture_meV_per_atom": 46}, "notes_on_the_results": {"notes": ["Through its 6 O, Mn shares edges with 1 Zr and 1 Ta, and corners with 4 Zr and 4 Ta. Through its 6 O, Zr shares edges with 1 Mn and 1 Ta, and corners with 4 Mn and 4 Ta. Through its 6 O, Ta shares edges with 1 Mn and 1 Zr, and corners with 4 Mn and 4 Zr.", "The formation energy is relative to Mn's fitted energy, ω-Zr (not its usual form), bcc Ta and O₂'s fitted energy.", "Occupations of the d shells' natural orbitals, out of 1 for each spin, with U = 1.7 eV on Mn: Mn, majority 0.99 × 3, 0.98, 0.45 and minority 0.23, 0.15, 0.06 × 3.", "The electrons with a U may settle in several states, and this is the lowest that a search found in this cell."]}, "run_times": {"relaxation_and_ground_state": ["The learned potential PET-OMat, first guess at the structure, which DFT may not use (18 atoms): 13 s on 4 vCPUs (AMD EPYC).", "r²SCAN+U single point, 10 runs (spin-polarised): from 18 s (18 atoms, 75 k-points, light settings) to 50 s (18 atoms, 192 k-points) on 4 vCPUs (AMD EPYC), summing to 5.0 min.", "r²SCAN+U single point, 5 runs (36 atoms, spin-polarised): from 16 s (32 k-points, light settings) to 83 s (96 k-points) on 16 vCPUs (AMD EPYC), summing to 3.0 min.", "r²SCAN+U search for the lowest filling of the orbitals, 2 runs (spin-polarised, light settings): 12 s (18 atoms, 18 k-points) and 53 s (36 atoms, 12 k-points) on 4 vCPUs (AMD EPYC).", "r²SCAN+U relaxation (18 atoms, 100 k-points, spin-polarised, 6 steps): 28 s on 16 vCPUs (AMD EPYC).", "r²SCAN+U single point with band energies, 4 runs (36 atoms, spin-polarised): from 25 s (16 k-points, bands at 13 k-points) to 2.3 min (96 k-points, bands at 75 k-points) on 16 vCPUs (AMD EPYC), summing to 5.6 min.", "r²SCAN+U+SOC single point with band energies (36 atoms, 16 k-points, bands at 13 k-points): 5.7 min on 16 vCPUs (AMD EPYC).", "Together these used 4.3 vCPU-hours."]}}